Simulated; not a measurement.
{"formula": "SrCa3Mn3TiO12", "space_group": "Amm2", "property": "relaxed structure and formation energy", "method": {"name": "r²SCAN+U (U = 1.7 eV on Mn and 1.4 eV on Ti)", "program": "dft", "known_error": "On oxides and halides with a U in our tests, it missed measured formation enthalpies by 0.03 eV per atom and volumes by 1% on average. Its competing phases and elements may have used any of our builds. Put on one zero, their energies agreed within 0.13 meV per atom in nine of ten, but about one magnetic run in fifty ended in another state."}, "notes": ["A learned potential took the relaxation's first steps, and DFT finished it. No distortion of lower symmetry was looked for, except any that an order of spins or orbitals brings, so the crystal may be unstable against one.", "The hull is built from a list of measured and predicted phases of these elements, in the same method. Most of those were relaxed by a learned potential and then loosely by DFT, which in a few left the potential's cell as it was.", "The energies of the metals with a U, and of O₂, F₂ and Cl₂, each have a shift that is fitted to measured formation enthalpies.", "A label such as Ca1 counts that element's sites, in the structure's order.", "The formation energy is relative to fcc Sr (ferromagnetic in r²SCAN, unlike the real metal; the moments lower that metal by about 8 meV per Sr atom), fcc Ca, Mn's fitted energy, Ti's fitted energy and O₂'s fitted energy.", "Our list of phases has no other structure of this formula, so none was compared.", "The relaxed crystal is itself among the listed phases, one from the Materials Project.", "In our tests on oxides, the gap in r²SCAN with a U missed measured ones by 0.5 eV on average, and was about as often too wide as too narrow.", "r²SCAN+U can choose the wrong magnetic order, or give one to a crystal that really has none."], "values": {"formation_energy_eV_per_atom": -2.727, "energy_above_hull_meV_per_atom": 55, "band_gap_eV": 0.84, "density_g_per_cm3": 4.72, "volume_Å3_per_atom": 10.78, "magnetic_order": "antiferromagnetic", "kind_of_order_is_decided_in_this_method": true, "net_moment_μB_per_formula_unit": 0.0, "dimensions_of_bonding": 3, "is_polar": true, "nearest_neighbours_Å": {"Mn–O": 1.84, "Ti–O": 1.89, "Ca–O": 2.57, "Sr–O": 2.7}, "neighbours": {"Sr": "12 O (9 at 2.70 and 3 at 2.71 Å) [SrO₁₂ cuboctahedron]", "Ca1 and Ca2": "12 O at 2.57 to 2.71 Å [CaO₁₂ cuboctahedron]", "Mn1 and Mn2": "6 O at 1.84 to 1.91 Å [MnO₆ octahedron]", "Ti": "6 O (2 at 1.89, 2 at 1.90 and 2 at 1.95 Å) [TiO₆ octahedron]", "O1 and O3": "2 Mn at 1.89 Å (178° apart), 3 Ca at 2.57 to 2.67 Å and 1 Sr at 2.70 to 2.71 Å", "O2": "2 Ti at 1.89 Å (179° apart), 3 Ca at 2.71 Å and 1 Sr at 2.71 Å", "O4": "2 Mn at 1.87 and 1.88 Å (180° apart) and 4 Ca (2 at 2.63 and 2 at 2.66 Å)", "O5": "1 Mn at 1.84 Å, 1 Ti at 1.90 Å (Mn–O–Ti 180°) and 4 Ca (2 at 2.69 and 2 at 2.70 Å)", "O6": "2 Mn at 1.89 and 1.91 Å (178° apart), 2 Ca at 2.62 Å and 2 Sr at 2.70 Å", "O7": "1 Mn at 1.86 Å, 1 Ti at 1.95 Å (Mn–O–Ti 179°), 2 Ca at 2.67 Å and 2 Sr at 2.70 Å"}, "shortest_distances_of_other_pairs_Å": {"Ca–Mn": 3.22, "Sr–Mn": 3.27, "Ca–Ti": 3.29, "Sr–Ti": 3.31, "Ca–Ca": 3.71, "Sr–Ca": 3.73, "Mn–Ti": 3.75, "Mn–Mn": 3.75, "Sr–Sr": 3.78, "Ti–Ti": 3.78}, "lowest_mixture_of_other_formulas": [{"formula": "Ca2Mn3O8", "space_group": "C2/m", "share_of_atoms": 0.433, "formation_energy_eV_per_atom": -2.432, "structure_is_from": "the Materials Project"}, {"formula": "Sr3MnTi2O9", "space_group": "P-3m1", "share_of_atoms": 0.25, "formation_energy_eV_per_atom": -3.16, "structure_is_from": "Alexandria"}, {"formula": "Ca2MnO4", "space_group": "I4_1/acd", "share_of_atoms": 0.233, "formation_energy_eV_per_atom": -2.784, "structure_is_from": "the Materials Project"}, {"formula": "CaTiO3", "space_group": "Pnma", "share_of_atoms": 0.083, "formation_energy_eV_per_atom": -3.455, "structure_is_from": "the Materials Project"}], "energy_above_that_mixture_meV_per_atom": 55}, "structure": {"cell": {"a": 3.781, "b": 10.675, "c": 10.683}, "sites": [["Sr", "2a", 0, 0, 0.0005], ["Ca", "2a", 0, 0, 0.4938], ["Ca", "4d", 0, 0.2461, 0.2489], ["Mn", "2b", 0.5, 0, 0.2501], ["Mn", "4e", 0.5, 0.2485, 0.4983], ["Ti", "2b", 0.5, 0, 0.7458], ["O", "2a", 0, 0, 0.2528], ["O", "2a", 0, 0, 0.7471], ["O", "4d", 0, 0.2462, 0.4987], ["O", "4e", 0.5, 0.1236, 0.3744], ["O", "4e", 0.5, 0.1265, 0.6204], ["O", "4e", 0.5, 0.1278, 0.1275], ["O", "4e", 0.5, 0.1298, 0.8741]], "relaxed_in": "r²SCAN+U (U = 1.7 eV on Mn and 1.4 eV on Ti)", "before_relaxation": {"source": "a calculated one from the Materials Project", "space_group": "Amm2", "cell": {"a": 3.85, "b": 10.818, "c": 10.825}, "sites": [["Sr", "2a", 0, 0, 0], ["Ca", "2a", 0, 0, 0.4912], ["Ca", "4d", 0, 0.2439, 0.2487], ["Mn", "2b", 0.5, 0, 0.2493], ["Mn", "4e", 0.5, 0.2489, 0.498], ["Ti", "2b", 0.5, 0, 0.7447], ["O", "2a", 0, 0, 0.2529], ["O", "2a", 0, 0, 0.7476], ["O", "4d", 0, 0.2451, 0.4989], ["O", "4e", 0.5, 0.1242, 0.3745], ["O", "4e", 0.5, 0.1259, 0.621], ["O", "4e", 0.5, 0.1287, 0.1271], ["O", "4e", 0.5, 0.1289, 0.8741]]}}, "notes_on_the_results": {"notes": ["Through its 12 O, Sr shares faces with 2 Sr, 4 Ca, 6 Mn and 2 Ti, and corners with 12 Ca. Through its 12 O, Ca1 shares faces with 6 Ca, 6 Mn and 2 Ti, and corners with 4 Sr and 8 Ca. Through its 12 O, Ca2 shares faces with 2 Sr, 4 Ca, 6 Mn and 2 Ti, and corners with 4 Sr and 8 Ca. Through its 6 O, Mn1 shares faces with 2 Sr and 6 Ca, and corners with 6 Mn (Mn–O–Mn 178 to 180°). Through its 6 O, Mn2 shares faces with 2 Sr and 6 Ca, and corners with 4 Mn (Mn–O–Mn 178 to 180°) and 2 Ti. Through its 6 O, Ti shares faces with 2 Sr and 6 Ca, and corners with 4 Mn and 2 Ti (Ti–O–Ti 179°).", "Occupations of the d shells' natural orbitals, out of 1 for each spin, with U = 1.7 eV on Mn and 1.4 eV on Ti: Mn1, majority 0.99 × 3, 0.45 × 2 and minority 0.31 × 2, 0.17 × 3; Mn2, majority 0.99 × 3, 0.46, 0.44 and minority 0.33, 0.30, 0.17, 0.16 × 2; Ti, 0.30, 0.28, 0.19 × 3 in both spins.", "Whether the band gap is direct is left open, since the calculated cell, of 40 atoms, is nearly 8 copies of a smaller one, whose bands it folds together."]}, "run_times": {"relaxation_and_ground_state": ["The learned potential PET-OMat, first guess at the structure, which DFT may not use (20 atoms): 16 s on 4 vCPUs (AMD EPYC).", "r²SCAN+U single point, 9 runs (20 atoms): from 22 s (108 k-points, light settings) to 43 s (48 k-points, spin-polarised) on 4 vCPUs (AMD EPYC), summing to 5.2 min.", "r²SCAN+U single point, 18 runs (spin-polarised): from 14 s (20 atoms, 108 k-points, light settings) to 47 s (20 atoms, 400 k-points) on 16 vCPUs (AMD EPYC), summing to 9.9 min.", "r²SCAN+U search for the lowest filling of the orbitals (20 atoms, 12 k-points, spin-polarised, light settings): 62 s on 4 vCPUs (AMD EPYC).", "r²SCAN+U relaxation, 2 runs (spin-polarised, 7 steps): 43 s (20 atoms, 180 k-points) and 66 s (40 atoms, 48 k-points) on 16 vCPUs (AMD EPYC).", "r²SCAN+U single point with band energies, 2 runs (40 atoms, 96 k-points, spin-polarised): 36 s (bands at 4 k-points) and 2.3 min (bands at 76 k-points) on 16 vCPUs (AMD EPYC).", "Together these used 4.3 vCPU-hours."]}}